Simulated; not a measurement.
{"formula": "CaNiCu2", "space_group": "R-3m", "property": "plasma frequency and Fermi velocity", "method": {"name": "r²SCAN", "program": "The DFT code and BoltzTraP2 26.3.1", "known_error": "In our tests on 28 metals, its plasma frequencies missed the measured ones by 13% in the median and were mostly too high, most of all in the magnets Fe and FeSn, at 1.7 and 2.6 times the measured."}, "notes": ["BoltzTraP2 interpolated the bands from 826 irreducible k-points. The sums over the Fermi surface are at 300 K, without spin–orbit coupling. The plasma frequency is Drude's, unscreened. All electrons are taken to have one mean free path λ, which isn't calculated. Correlations that make electrons heavier are left out."], "structure": {"cell": {"a": 5.061, "c": 24.57}, "sites": [["Ca", "3a", 0, 0, 0], ["Ca", "6c", 0, 0, 0.1411], ["Ni", "3b", 0, 0, 0.5], ["Ni", "6c", 0, 0, 0.3322], ["Cu", "18h", 0.1657, 0.8343, 0.4135]], "relaxed_in": "r²SCAN", "starting_structure": "a calculated one from the Open Quantum Materials Database"}, "values": {"plasma_frequency_eV": 4.03, "rms_fermi_velocity_1e5_m_per_s": 4.7, "resistivity_times_mean_free_path_1e-16_ohm_m2": 15.2, "lowest_plasma_frequency_eV": 3.87, "highest_plasma_frequency_eV": 4.1, "resistivity_times_mean_free_path_along_best_axis_1e-16_ohm_m2": 14.6, "resistivity_times_mean_free_path_along_worst_axis_1e-16_ohm_m2": 15.5}, "ground_state": {"method": "r²SCAN", "program": "dft", "energy_above_hull_meV_per_atom": 18, "magnetic_order": "none"}, "notes_on_the_results": {"notes": ["The plasma frequency is 4.10 eV in the ab plane and 3.87 along c, with a root mean square of 4.03. On their own k-mesh, these sums have 0.43 states per eV and atom at the Fermi level.", "The resistivity times λ is 15.5 × 10⁻¹⁶ Ω m² in the ab plane and 14.6 along c, with a harmonic mean of 15.2."]}, "run_times": {"this_property": ["r²SCAN single point with band energies (12 atoms, 256 k-points, bands at 58 k-points): 32 s on 4 vCPUs (AMD EPYC).", "r²SCAN single point with band energies, 6 runs (12 atoms, 256 k-points): from 15 s (bands at 132 k-points) to 40 s (bands at 320 k-points) on 16 vCPUs (AMD EPYC), summing to 2.7 min.", "BoltzTraP2, band interpolation and Boltzmann transport, 4 runs (12 atoms, 5 bands): from 4 s (58 irreducible k-points) to 7 s (826 irreducible k-points) on 4 vCPUs (Intel Xeon), summing to 20 s.", "Together these used 46 vCPU-minutes."]}}